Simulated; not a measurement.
{"formula": "Li2GaBO4", "space_group": "I-4", "property": "band gap", "method": {"name": "HSE06, without phonons or spin–orbit coupling, but for the values that name the coupling", "program": "dft"}, "notes": ["Coordinates of k are in the reciprocal axes of the conventional cell."], "structure": {"cell": {"a": 4.344, "c": 7.531}, "sites": [["Li", "2a", 0, 0, 0], ["Li", "2c", 0, 0.5, 0.25], ["Ga", "2b", 0, 0, 0.5], ["B", "2d", 0, 0.5, 0.75], ["O", "8g", 0.1929, 0.2912, 0.6391]], "relaxed_in": "r²SCAN", "starting_structure": "a calculated one from the Alexandria database"}, "values": {"band_gap_eV": 6.58, "gap_type": "indirect", "valence_top_at": "zone-boundary point k = (0.5, 0.5, 0)", "conduction_bottom_at": "Γ", "least_direct_gap_eV": 6.75, "least_direct_gap_at": "Γ", "band_gap_with_spin_orbit_eV": 6.58}, "ground_state": {"method": "r²SCAN", "program": "dft", "energy_above_hull_meV_per_atom": 31, "band_gap_eV": 5.35, "magnetic_order": "none"}, "notes_on_the_results": {"notes": ["Spin–orbit coupling doesn't change the gap in r²SCAN on this structure, and so is taken not to change HSE06's."], "on_the_method": {"known_error": "In our tests on 19 crystals other than halides to which it gave over 6 eV, HSE06 missed the measured gap, mostly an edge of absorption, by 0.65 eV on average, and was usually too narrow."}}, "run_times": {"this_property": ["HSE06 single point with band energies (8 atoms, 75 k-points, bands at 5 k-points): 10 s on 16 vCPUs (Intel Xeon).", "r²SCAN+SOC single point with band energies (8 atoms, 128 k-points, with a search for the band edges over many further k-points): 8 s on 16 vCPUs (Intel Xeon).", "Together these used 4.8 vCPU-minutes.", "Of these, the runs added for a study of the band edges with spin–orbit coupling (methods run: r²SCAN+SOC) used 2.1 vCPU-minutes.", "A calculation may also rest on runs that weren't added for it."]}}